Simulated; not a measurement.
{"formula": "ZnSnAs2", "space_group": "I-42d", "property": "thermal expansion", "method": {"name": "the quasi-harmonic approximation to first order (Grüneisen's relation), by finite displacements in r²SCAN+rVV10", "program": "The DFT code for the forces and stresses, with our own scripts for the phonons and their sums", "known_error": "In our test of r²SCAN on 31 insulators without moments, mostly simple and all bonded in three dimensions, the mean coefficient near 300 K was typically 9% from the measured one, and nine in ten were within 20%, while the seven whose axes were compared, all uniaxial, were typically 1 × 10⁻⁶/K off along an axis and 4 at worst, which a crystal that expands more may exceed."}, "notes": ["The phonons are frozen waves at 3 special wavevectors, in supercells of up to 32 atoms, with the crystal pulled and pushed by up to 0.8%.", "The modes and the stiffness are kept as at 0 K, so above 300 K a real crystal's coefficient usually rises further than these do.", "The full quasi-harmonic approximation, which lets the crystal soften as it swells and here, as a simplification, takes each frequency as a straight line in the strain, tends to overshoot in insulators.", "The listed modes are at the volume of 0 K, and their Grüneisen parameters are for pressure from all sides. A single mode's is less sure than a group's, above all at a low frequency.", "Left out are defects, melting and other changes of phase, and any anharmonicity beyond the modes' shift with strain.", "A mean coefficient is over the directions, and at one temperature unless a range is named. The bulk moduli are Reuss's bound. Those at 0 and 300 K are the static lattice's at those temperatures' volumes, so they have only the softening that comes from swelling. The modes are grouped by frequency, and their Grüneisen parameters are weighted by heat capacity. Those, the thermal pressures and any compliances are at the volume of 0 K with zero-point motion, and the mean coefficient is the thermal pressure over three times the modulus there.", "Wavevectors q are in the reciprocal axes of the conventional cell.", "The values leave out spin–orbit coupling.", "The remaining notes are on the crystal's structure and ground state.", "With spin–orbit coupling a gap in r²SCAN+rVV10 is usually too narrow, so it needn't be nearer the real one than the gap without."], "caution": "The crystal's structure or ground state is in some doubt; see the notes after the results.", "values": {"mean_linear_expansion_at_300_K_1e-6_per_K": 6.5, "expansion_by_axis_at_300_K_1e-6_per_K": {"a": 6.8, "b": 6.8, "c": 5.9}, "thermal_pressure_by_axis_at_300_K_MPa_per_K": {"a": 1.3, "b": 1.3, "c": 1.2}, "compliances_at_0_K_per_TPa": {"S11 + S12": 10.5, "S13": -5.24, "S33": 15.6}, "mean_linear_expansion_by_temperature_1e-6_per_K": {"100 K": 3.2, "200 K": 5.8, "300 K": 6.5, "400 K": 6.8, "500 K": 6.9, "700 K": 7.0, "1000 K": 7.1, "1300 K": 7.1}, "mean_linear_expansion_from_300_to_1000_K_1e-6_per_K": 6.9, "fully_quasi_harmonic_expansion_at_300_K_1e-6_per_K": 6.7, "mean_gruneisen_parameter_at_300_K": 0.8, "mean_frequency_by_third_of_the_modes_cm-1": {"lowest": 67, "middle": 177, "highest": 232}, "gruneisen_parameter_by_third_of_the_modes": {"lowest": -0.3, "middle": 1.3, "highest": 1.5}, "part_of_mean_expansion_by_third_of_the_modes_1e-6_per_K": {"lowest": -0.9, "middle": 3.5, "highest": 3.9}, "thermal_pressure_at_300_K_MPa_per_K": 1.2, "zero_point_swelling_percent_of_volume": 0.35, "volume_at_300_K_Å3_per_atom": 25.14, "density_at_300_K_g_per_cm3": 5.51, "static_bulk_modulus_GPa": 65, "bulk_modulus_at_0_K_GPa": 64, "bulk_modulus_at_300_K_GPa": 63, "heat_capacity_at_constant_pressure_at_300_K_J_per_K_mol_atoms": 23.7, "specific_heat_at_300_K_J_per_g_K": 0.284, "calculated_wavevectors": [{"at": "q = (1/4, 0, 1/4)", "percent_of_zone": 25.0, "modes_as_cm-1_and_gruneisen_parameter": [[35, 0.0], [42, 0.3], [64, 0.1], [71, 0.2], [73, -0.6], [74, -0.5], [80, -0.3], [85, -0.1], [94, 0.0], [153, 1.3], [164, 1.3], [171, 1.28], [192, 1.44], [200, 1.34], [201, 1.46], [224, 1.61], [224, 1.47], [225, 1.85], [227, 1.49], [229, 1.33], [232, 1.58], [237, 1.54], [240, 1.6], [246, 1.2]]}, {"at": "q = (1/4, 0, 3/4)", "percent_of_zone": 25.0, "modes_as_cm-1_and_gruneisen_parameter": [[48, -0.2], [61, -0.2], [66, -0.6], [67, -0.8], [68, -0.8], [69, -0.6], [75, -0.2], [85, -0.3], [102, 1.2], [137, 1.2], [159, 1.3], [176, 1.39], [193, 1.36], [212, 1.44], [217, 1.52], [222, 1.55], [224, 1.45], [225, 1.64], [226, 1.71], [230, 1.56], [232, 1.51], [233, 1.35], [237, 1.43], [242, 1.3]]}, {"at": "q = (1/2, 1/4, 1/4)", "percent_of_zone": 50.0, "modes_as_cm-1_and_gruneisen_parameter": [[53, -0.9], [57, -0.6], [61, -0.8], [63, -0.2], [70, 0.0], [72, -0.4], [77, 0.0], [90, 0.0], [123, 1.1], [147, 1.0], [155, 1.0], [159, 1.2], [197, 1.52], [205, 1.58], [213, 1.6], [220, 1.6], [224, 1.45], [225, 1.5], [227, 1.59], [229, 1.49], [234, 1.39], [234, 1.41], [239, 1.53], [241, 1.49]]}]}, "measured": ["Measured: density 5.53 g/cm³ (298 K, pycnometry).", "Measured: density 5.53 g/cm³ (chalcopyrite, pycnometric).", "Measured: heat capacity 96.4 J/(mol K), or 24.1 J/(K·mol of atoms).", "Measured: heat capacity 24.1 J/(K·mol of atoms).", "Measured: heat capacity 96.4 J/(mol K).", "Measured: volume 25.04 Å³/atom (diffraction)."], "structure": {"cell": {"a": 5.838, "c": 11.718}, "sites": [["Zn", "4a", 0, 0, 0], ["Sn", "4b", 0, 0, 0.5], ["As", "8d", 0.2261, 0.25, 0.125]], "relaxed_in": "r²SCAN+rVV10", "starting_structure": "a measured one from the Crystallography Open Database"}, "ground_state": {"method": "r²SCAN+rVV10", "program": "dft", "energy_above_hull_meV_per_atom": 0, "magnetic_order": "none"}, "notes_on_the_results": {"notes": ["As a check, another set that samples the zone more coarsely (3 special wavevectors, in supercells of up to 32 atoms) gives a mean coefficient of 6.4 × 10⁻⁶/K and a mean Grüneisen parameter of 0.78, both at 300 K. Along an axis the two sets' coefficients differ by up to 0.8 × 10⁻⁶/K. Both sets were chosen by the learned potentials PET-OMAD and PET-MAD, which give 6.8 and 7.1 × 10⁻⁶/K for the mean coefficient at 300 K, on structures that the potentials relaxed and DFT didn't.", "In the coarser set of wavevectors, the Grüneisen parameters of the groups of modes differ by up to 0.05, and their mean frequencies by up to 1%.", "Modes with a negative Grüneisen parameter cancel 13% of what the rest adds to the mean coefficient. In the coarser set that share is 16%.", "In DFT the crystal has no imaginary mode at the wavevectors that were calculated for these numbers, near the volume that zero-point motion gives it. It is stable throughout the zone in the learned potentials PET-OMAD, PET-MAD and PET-OMat, on structures that the potentials relaxed and DFT didn't.", "A separate calculation of its harmonic spectrum, by frozen waves, found no imaginary mode at its own wavevectors.", "The remaining notes are on the crystal's structure and ground state.", "In r²SCAN+rVV10, a gap as narrow as this crystal's is often half the real one, or less."]}, "run_times": {"this_property": ["The learned potential PET-OMAD, relaxation, and quasi-harmonic phonons in supercells (8-atom unit cell): 1.9 min on 4 vCPUs (AMD EPYC).", "The learned potential PET-MAD, relaxation, and quasi-harmonic phonons in supercells (8-atom unit cell): 3.3 min on 4 vCPUs (AMD EPYC).", "The learned potential PET-OMat, relaxation, and quasi-harmonic phonons in supercells (8-atom unit cell): 1.8 min on 4 vCPUs (AMD EPYC).", "r²SCAN+rVV10 single point, 12 runs (8 atoms, 245 k-points): 11 to 19 s each on 4 vCPUs (AMD EPYC), summing to 3.1 min.", "r²SCAN+rVV10 single point, 252 runs (32 atoms): from 34 s (70 k-points) to 2.4 min (96 k-points) on 16 vCPUs (AMD EPYC), summing to 4.6 h.", "Together these used 74 vCPU-hours."]}}